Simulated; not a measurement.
{"series": "Guests in place of Al at 0.0 and 5.8 Å in RuAl(100)", "what_changes": "the guest", "about": "These values are gathered from the members' own records, and the series may have further members that aren't given here. A pair of members is compared in the methods that have both. The methods disagree on it if two put it in opposite orders, each by more than any stated margin, and it's otherwise too close to tell if one is within that margin. Signs are counted likewise. A percentage is null where the mean size is within the margin. Agreement between methods doesn't show that they're right.", "quantities": [{"quantity": "the formation energy at the inner site, in eV", "methods_and_checks": ["Plane-wave PAW DFT in VASP 6.6.1, with its usual datasets at 450 eV. rev-vdW-DF2 made the structures, from the proposals of the learned potential PET-MAD. RPBE, BEEF-vdW and r²SCAN+rVV10 are single points on those, with all lengths scaled to each one's own lattice. The face is an ideal one, in a small cell with no other defect, and energies are electronic unless they say otherwise. The outer site is that element's outermost, and the inner one the deepest that was calculated on the same sublattice, each with its depth under the face's outermost atoms. B, C, N, O, P, S, the halogens, Ga, As, In and Sb are counted from their hydrides less H2, H from H2, Mn from its free atom, and the rest from their solids. Our check against measurements, mostly quoted ones, had only lone atoms in pure metals, with no halogen and only two on a lattice site. It added the interstitials' zero-point energies. For the deepest H's energy against the enthalpy of solution in the bulk, in 14 cases (H), rev-vdW-DF2 was off by a mean 0.11 eV (24% of their mean size), and by 21% in the changes between them, which met our mark. The first figure is 42% in RPBE, 52% in BEEF-vdW and 23% in r²SCAN+rVV10. For the face's state against the deepest, beside the enthalpy of segregation, in 15 cases (C, S, Si and H), rev-vdW-DF2 was off by a mean 0.29 eV (23% of their mean size), and by 56% in the changes between them, which missed our mark. The first figure is 25% in RPBE, 25% in BEEF-vdW and 30% in r²SCAN+rVV10. Those on a lattice site were off by 0.70 eV (50%) and 0.75 eV (79%), against measurements that we had marked beforehand as weak."], "members": [{"member": "H", "note": "At 0.0 Å the guest lies 0.9 Å off the site, at the side of the vacancy, whose own cost these energies include. At 5.8 Å the guest lies 1.1 Å off the site, at the side of the vacancy, whose own cost these energies include.", "rev-vdW-DF2": 3.97, "RPBE": 3.94, "BEEF-vdW": 4.11, "r²SCAN+rVV10": 4.25}, {"member": "B", "note": "The state at 0.0 Å may be a magnet, as its test with spin gave no usable energy."}, {"member": "C", "note": "At 0.0 Å the guest lies 0.9 Å off the site, beside or over the vacancy, rather than in it. At 5.8 Å the guest lies 1.1 Å off the site, beside or over the vacancy, rather than in it.", "rev-vdW-DF2": 4.81, "RPBE": 5.11, "BEEF-vdW": 5.01, "r²SCAN+rVV10": 5.26}, {"member": "N", "note": "At 0.0 Å the guest lies 1.0 Å off the site, beside or over the vacancy, rather than in it. At 5.8 Å the guest lies 1.3 Å off the site, beside or over the vacancy, rather than in it.", "rev-vdW-DF2": 4.55, "RPBE": 4.95, "BEEF-vdW": 4.84, "r²SCAN+rVV10": 4.97}, {"member": "O", "note": "At 0.0 Å the guest lies 1.5 Å off the site, beside or over the vacancy, rather than in it. At 5.8 Å the guest lies 1.4 Å off the site, beside or over the vacancy, rather than in it. The state at 0.0 Å isn't the lowest that was found. A structure with the guest over 2.4 Å from the site lies 0.90 eV lower, in rev-vdW-DF2 on the structures' mesh, and such structures weren't sought for themselves.", "rev-vdW-DF2": 4.73, "RPBE": 5.17, "BEEF-vdW": 4.95, "r²SCAN+rVV10": 4.98}, {"member": "F", "rev-vdW-DF2": 5.73, "RPBE": 6.07, "BEEF-vdW": 5.79, "r²SCAN+rVV10": 6.0}, {"member": "Si"}, {"member": "P", "RPBE": 0.09}, {"member": "S", "RPBE": 2.0, "BEEF-vdW": 1.7, "r²SCAN+rVV10": 1.52}, {"member": "Cl", "note": "The state at 0.0 Å isn't the lowest that was found. A structure with the guest over 2.4 Å from the site lies 1.57 eV lower, in rev-vdW-DF2 on the structures' mesh, and such structures weren't sought for themselves.", "rev-vdW-DF2": 4.74, "RPBE": 5.43, "BEEF-vdW": 5.17, "r²SCAN+rVV10": 5.26}, {"member": "Sc"}, {"member": "Ti"}, {"member": "Cu", "rev-vdW-DF2": 2.31, "RPBE": 2.29, "BEEF-vdW": 2.36, "r²SCAN+rVV10": 2.49}, {"member": "Zn", "rev-vdW-DF2": 1.7, "RPBE": 1.71, "BEEF-vdW": 1.73, "r²SCAN+rVV10": 1.82}, {"member": "Ga"}, {"member": "Ge"}, {"member": "As", "rev-vdW-DF2": -0.2, "BEEF-vdW": -0.01, "r²SCAN+rVV10": -0.06}, {"member": "Br", "note": "The state at 0.0 Å isn't the lowest that was found. A structure with the guest over 2.4 Å from the site lies 1.24 eV lower, in rev-vdW-DF2 on the structures' mesh, and such structures weren't sought for themselves.", "rev-vdW-DF2": 4.32, "RPBE": 5.06, "BEEF-vdW": 4.76, "r²SCAN+rVV10": 4.76}, {"member": "Zr", "RPBE": -0.08, "BEEF-vdW": -0.06, "r²SCAN+rVV10": -0.07}, {"member": "Nb", "note": "The state at 0.0 Å may be a magnet, as its test with spin gave no usable energy.", "RPBE": -0.2}, {"member": "Mo", "note": "The state at 0.0 Å is 0.03 eV lower with spin in rev-vdW-DF2, with a moment of 0.9 μB. Every method's energy includes that gain, and the structure wasn't relaxed with it."}, {"member": "Ru", "note": "The state at 0.0 Å is 0.03 eV lower with spin in rev-vdW-DF2, with a moment of 1.8 μB. Every method's energy includes that gain, and the structure wasn't relaxed with it. The state at 2.8 Å is 0.10 eV lower with spin in rev-vdW-DF2, with a moment of 2.1 μB. Every method's energy includes that gain, and the structure wasn't relaxed with it. The state at 5.8 Å is 0.11 eV lower with spin in rev-vdW-DF2, with a moment of 2.0 μB. Every method's energy includes that gain, and the structure wasn't relaxed with it.", "rev-vdW-DF2": 2.28, "RPBE": 2.2, "BEEF-vdW": 2.29, "r²SCAN+rVV10": 2.41}, {"member": "Rh", "rev-vdW-DF2": 2.19, "RPBE": 2.14, "BEEF-vdW": 2.22, "r²SCAN+rVV10": 2.38}, {"member": "Pd", "rev-vdW-DF2": 2.25, "RPBE": 2.26, "BEEF-vdW": 2.4, "r²SCAN+rVV10": 2.5}, {"member": "Ag", "rev-vdW-DF2": 3.37, "RPBE": 3.45, "BEEF-vdW": 3.58, "r²SCAN+rVV10": 3.71}, {"member": "In", "rev-vdW-DF2": -0.02, "r²SCAN+rVV10": 0.05}, {"member": "Sn", "rev-vdW-DF2": 1.34, "RPBE": 1.42, "BEEF-vdW": 1.4, "r²SCAN+rVV10": 1.33}, {"member": "Sb", "RPBE": 0.08, "r²SCAN+rVV10": -0.4}, {"member": "I", "note": "The state at 0.0 Å isn't the lowest that was found. A structure with the guest over 2.4 Å from the site lies 0.53 eV lower, in rev-vdW-DF2 on the structures' mesh, and such structures weren't sought for themselves.", "rev-vdW-DF2": 3.05, "RPBE": 3.73, "BEEF-vdW": 3.35, "r²SCAN+rVV10": 3.24}, {"member": "Hf"}, {"member": "Ta"}, {"member": "W"}, {"member": "Ir", "rev-vdW-DF2": 2.18, "RPBE": 2.09, "BEEF-vdW": 2.2, "r²SCAN+rVV10": 2.33}, {"member": "Pt", "rev-vdW-DF2": 1.84, "RPBE": 1.78, "BEEF-vdW": 1.93, "r²SCAN+rVV10": 2.0}]}, {"quantity": "the energy at the outer site over that at the inner, in eV", "methods_and_checks": ["Plane-wave PAW DFT in VASP 6.6.1, with its usual datasets at 450 eV. rev-vdW-DF2 made the structures, from the proposals of the learned potential PET-MAD. RPBE, BEEF-vdW and r²SCAN+rVV10 are single points on those, with all lengths scaled to each one's own lattice. The face is an ideal one, in a small cell with no other defect, and energies are electronic unless they say otherwise. The outer site is that element's outermost, and the inner one the deepest that was calculated on the same sublattice, each with its depth under the face's outermost atoms. B, C, N, O, P, S, the halogens, Ga, As, In and Sb are counted from their hydrides less H2, H from H2, Mn from its free atom, and the rest from their solids. Our check against measurements, mostly quoted ones, had only lone atoms in pure metals, with no halogen and only two on a lattice site. It added the interstitials' zero-point energies. For the deepest H's energy against the enthalpy of solution in the bulk, in 14 cases (H), rev-vdW-DF2 was off by a mean 0.11 eV (24% of their mean size), and by 21% in the changes between them, which met our mark. The first figure is 42% in RPBE, 52% in BEEF-vdW and 23% in r²SCAN+rVV10. For the face's state against the deepest, beside the enthalpy of segregation, in 15 cases (C, S, Si and H), rev-vdW-DF2 was off by a mean 0.29 eV (23% of their mean size), and by 56% in the changes between them, which missed our mark. The first figure is 25% in RPBE, 25% in BEEF-vdW and 30% in r²SCAN+rVV10. Those on a lattice site were off by 0.70 eV (50%) and 0.75 eV (79%), against measurements that we had marked beforehand as weak."], "members": [{"member": "H", "note": "At 0.0 Å the guest lies 0.9 Å off the site, at the side of the vacancy, whose own cost these energies include. At 5.8 Å the guest lies 1.1 Å off the site, at the side of the vacancy, whose own cost these energies include.", "rev-vdW-DF2": -2.21, "RPBE": -2.11, "BEEF-vdW": -2.25, "r²SCAN+rVV10": -2.29}, {"member": "B", "note": "The state at 0.0 Å may be a magnet, as its test with spin gave no usable energy.", "rev-vdW-DF2": -1.55, "RPBE": -1.63, "BEEF-vdW": -1.65, "r²SCAN+rVV10": -1.73}, {"member": "C", "note": "At 0.0 Å the guest lies 0.9 Å off the site, beside or over the vacancy, rather than in it. At 5.8 Å the guest lies 1.1 Å off the site, beside or over the vacancy, rather than in it.", "rev-vdW-DF2": -2.07, "RPBE": -2.04, "BEEF-vdW": -2.11, "r²SCAN+rVV10": -2.18}, {"member": "N", "note": "At 0.0 Å the guest lies 1.0 Å off the site, beside or over the vacancy, rather than in it. At 5.8 Å the guest lies 1.3 Å off the site, beside or over the vacancy, rather than in it.", "rev-vdW-DF2": -1.93, "RPBE": -1.85, "BEEF-vdW": -1.98, "r²SCAN+rVV10": -1.96}, {"member": "O", "note": "At 0.0 Å the guest lies 1.5 Å off the site, beside or over the vacancy, rather than in it. At 5.8 Å the guest lies 1.4 Å off the site, beside or over the vacancy, rather than in it. The state at 0.0 Å isn't the lowest that was found. A structure with the guest over 2.4 Å from the site lies 0.90 eV lower, in rev-vdW-DF2 on the structures' mesh, and such structures weren't sought for themselves.", "rev-vdW-DF2": -2.57, "RPBE": -2.7, "BEEF-vdW": -2.78, "r²SCAN+rVV10": -2.5}, {"member": "Si", "rev-vdW-DF2": 0.48, "RPBE": 0.41, "r²SCAN+rVV10": 0.5}, {"member": "P", "rev-vdW-DF2": 0.09, "RPBE": -0.05, "BEEF-vdW": -0.03}, {"member": "S", "rev-vdW-DF2": -1.39, "RPBE": -1.62, "BEEF-vdW": -1.6, "r²SCAN+rVV10": -1.42}, {"member": "Cl", "note": "The state at 0.0 Å isn't the lowest that was found. A structure with the guest over 2.4 Å from the site lies 1.57 eV lower, in rev-vdW-DF2 on the structures' mesh, and such structures weren't sought for themselves.", "rev-vdW-DF2": -2.59, "RPBE": -2.73, "BEEF-vdW": -2.75, "r²SCAN+rVV10": -2.85}, {"member": "Sc", "RPBE": -0.81, "BEEF-vdW": -0.77, "r²SCAN+rVV10": -0.81}, {"member": "Ti", "rev-vdW-DF2": 0.46, "r²SCAN+rVV10": 0.52}, {"member": "Cu", "rev-vdW-DF2": -0.94, "RPBE": -1.02, "BEEF-vdW": -1.11, "r²SCAN+rVV10": -0.86}, {"member": "Zn", "rev-vdW-DF2": -1.01, "RPBE": -1.07, "BEEF-vdW": -1.13, "r²SCAN+rVV10": -1.0}, {"member": "Ga"}, {"member": "Ge", "rev-vdW-DF2": 0.05, "RPBE": -0.01, "BEEF-vdW": -0.04, "r²SCAN+rVV10": 0.17}, {"member": "As", "rev-vdW-DF2": -0.46}, {"member": "Br", "note": "The state at 0.0 Å isn't the lowest that was found. A structure with the guest over 2.4 Å from the site lies 1.24 eV lower, in rev-vdW-DF2 on the structures' mesh, and such structures weren't sought for themselves.", "rev-vdW-DF2": -2.56, "RPBE": -2.76, "BEEF-vdW": -2.77, "r²SCAN+rVV10": -2.71}, {"member": "Zr", "rev-vdW-DF2": 0.06, "RPBE": -0.06, "BEEF-vdW": -0.01, "r²SCAN+rVV10": 0.02}, {"member": "Nb", "note": "The state at 0.0 Å may be a magnet, as its test with spin gave no usable energy.", "rev-vdW-DF2": 1.2, "RPBE": 1.06, "BEEF-vdW": 1.12, "r²SCAN+rVV10": 1.3}, {"member": "Mo", "note": "The state at 0.0 Å is 0.03 eV lower with spin in rev-vdW-DF2, with a moment of 0.9 μB. Every method's energy includes that gain, and the structure wasn't relaxed with it.", "rev-vdW-DF2": 1.56, "RPBE": 1.46, "BEEF-vdW": 1.47, "r²SCAN+rVV10": 1.82}, {"member": "Ru", "note": "The state at 0.0 Å is 0.03 eV lower with spin in rev-vdW-DF2, with a moment of 1.8 μB. Every method's energy includes that gain, and the structure wasn't relaxed with it. The state at 2.8 Å is 0.10 eV lower with spin in rev-vdW-DF2, with a moment of 2.1 μB. Every method's energy includes that gain, and the structure wasn't relaxed with it. The state at 5.8 Å is 0.11 eV lower with spin in rev-vdW-DF2, with a moment of 2.0 μB. Every method's energy includes that gain, and the structure wasn't relaxed with it.", "rev-vdW-DF2": 0.5}, {"member": "Rh", "rev-vdW-DF2": -0.34, "r²SCAN+rVV10": -0.2}, {"member": "Pd", "rev-vdW-DF2": -1.09, "RPBE": -1.24, "BEEF-vdW": -1.39, "r²SCAN+rVV10": -1.0}, {"member": "Ag", "rev-vdW-DF2": -2.03, "RPBE": -2.22, "BEEF-vdW": -2.35, "r²SCAN+rVV10": -2.07}, {"member": "In", "RPBE": -1.35, "BEEF-vdW": -1.41}, {"member": "Sn", "rev-vdW-DF2": -0.88, "RPBE": -0.93, "r²SCAN+rVV10": -0.74}, {"member": "Sb", "rev-vdW-DF2": -1.0, "RPBE": -1.05, "BEEF-vdW": -1.06, "r²SCAN+rVV10": -0.89}, {"member": "I", "note": "The state at 0.0 Å isn't the lowest that was found. A structure with the guest over 2.4 Å from the site lies 0.53 eV lower, in rev-vdW-DF2 on the structures' mesh, and such structures weren't sought for themselves.", "rev-vdW-DF2": -2.03, "RPBE": -2.15, "BEEF-vdW": -2.13, "r²SCAN+rVV10": -1.98}, {"member": "Hf"}, {"member": "Ta", "rev-vdW-DF2": 1.49, "RPBE": 1.36, "BEEF-vdW": 1.44, "r²SCAN+rVV10": 1.62}, {"member": "W", "rev-vdW-DF2": 2.08, "RPBE": 1.99, "BEEF-vdW": 2.02, "r²SCAN+rVV10": 2.38}, {"member": "Ir", "rev-vdW-DF2": 0.11, "RPBE": 0.05, "BEEF-vdW": -0.08, "r²SCAN+rVV10": 0.28}, {"member": "Pt", "rev-vdW-DF2": -0.63, "RPBE": -0.73, "BEEF-vdW": -0.89}]}]}